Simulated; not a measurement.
{"formula": "ZnO", "space_group": "P6_3mc", "property": "sound speeds, the Debye temperature, and rough estimates of the thermal conductivity", "method": {"name": "Christoffel's equation for sound, starting from the crystal as relaxed in rVV10", "program": "VASP 6.6.1", "run_in": "rVV10", "by_quantity": ["Debye temperature, longitudinal speed of sound, transverse speed of sound: rVV10, from the elastic constants"], "in_general": "The elastic constants, from strained cells in the ground state's own method, give the speeds and the Debye temperature. Cahill's model gives the conductivity of a glass, and Slack's formula a rough one for the crystal, with no scattering calculated and the anharmonicity guessed from Poisson's ratio. In our test on 51 measured crystals, with r²SCAN's elastic constants, Slack's was typically off by a factor of 2.6, either way. The ground state's own program gives the stresses. Our own scripts fit the elastic constants to them, and apply the published formulas."}, "structure": {"cell": {"a": 3.286, "c": 5.318}, "sites": [["Zn", "2b", "1/3", "2/3", 0], ["O", "2b", "1/3", "2/3", 0.3782]], "relaxed_in": "rVV10", "starting_structure": "a measured one from the Crystallography Open Database"}, "values": {"longitudinal_sound_speed_of_a_polycrystal_in_km/s": 5.83, "shear_sound_speed_of_a_polycrystal_in_km/s": 2.72, "Debye_mean_of_the_sound_speeds_in_km/s": 3.06, "highest_sound_speed_in_any_direction_in_km/s": 6.15, "lowest_sound_speed_in_any_direction_in_km/s": 2.55, "acoustic_impedance_of_a_polycrystal_in_MRayl": 31.7, "Debye_temperature_from_the_elastic_constants_in_K": 393, "least_lattice_thermal_conductivity_at_300_K_by_Cahill's_model_in_W/(m_K)": 1.01, "lattice_thermal_conductivity_at_300_K_by_Slack's_formula_in_W/(m_K)": 4.6}, "notes_on_the_results": {"notes": ["Sound, from the elastic constants by VASP's rVV10: in a polycrystal 5.83 km/s lengthwise and 2.72 in shear, from a bulk modulus of 131 GPa, a shear modulus of 40.3 GPa and a density of 5.43 g/cm³. Its acoustic impedance is 31.7 MRayl.", "The three waves' speeds in km/s are 5.89, 2.68 and 2.55 along a; 6.15, 2.55 and 2.55 along c. Over all directions they range from 2.55 to 6.15.", "Debye temperature: 393 K, from a mean speed of 3.06 km/s, which is over the single crystal's directions and weights the slowest waves most.", "Cahill's model gives 1.01 W/(m K) at 300 K for the conductivity that its lattice would have as a glass, which is roughly the least that it could have.", "Slack's formula gives 4.6 W/(m K) at 300 K, for 4 atoms in the primitive cell and a Grüneisen parameter of 2.22, which is only guessed from Poisson's ratio, 0.36. No scattering of phonons was calculated."]}, "run_times": {"this_calculation": ["The learned potential PET-OMat, finite-difference Hessian to precondition DFT's relaxation, 4 runs (4 atoms): 7 to 8 s each on 4 vCPUs (AMD EPYC), summing to 29 s.", "VASP, rVV10 relaxation in a fixed cell for the elastic constants, 4 runs (4 atoms, 1,352 k-points): from 51 s (2 steps) to 2.9 min (3 steps) on 16 vCPUs, summing to 7.4 min.", "Together these used 2.0 vCPU-hours."]}}